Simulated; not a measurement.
{"title": "On bare anatase TiO₂(101), one Ti atom takes 2 OCH₃", "sort": "removal by an acid", "process": "A model of a step in thermal atomic layer etching. Materials and reagents are varied systematically, so this pair needn't be a known or workable etch.", "surface": "bare anatase TiO₂(101). The reacting atom is one of the top Ti atoms, chosen for its low coordination. It starts with 5 O as neighbours.", "notation": "Each energy is that of its equation's right side less the left, so it's negative where energy is released. What isn't in square brackets is a gas.", "series": [{"series": "On oxides, a metal atom takes 2 OCH₃", "what_changes": "the surface", "here": "bare anatase TiO₂(101)"}, {"series": "On bare anatase TiO₂(101), one Ti atom takes 2 of an anionic ligand", "what_changes": "the ligand", "here": "OCH₃"}, {"series": "On bare anatase TiO₂(101), one Ti atom takes one OCH₃ after another", "what_changes": "their number", "here": 2}], "method": {"slab": "The slab was cut from the bulk crystal, with 4 corrugated layers, of which the lowest is held. Its back is bare and relaxed. For this record DFT relaxed all but the 48 held atoms of the slab's 192 (Ti₆₄O₁₂₈), in a periodic cell of 12.73 by 12.73 Å at 107° (1.55 nm²) that is 32.5 Å high.", "dft": "Plane-wave PAW DFT in our DFT code, with a cutoff of 570 eV (around which the plane waves fade out), the Γ point alone, Gaussian smearing of 0.02 eV and a dipole correction. Each gas is one molecule in a box, at the same cutoff. Structures were converged on r²SCAN+rVV10's own forces, to 0.03 eV/Å unless a doubt says otherwise, by our optimiser, in which a learned potential only chooses the next point. Each energy is then a single point with a search for lower electronic states, magnetic ones included. The values in HSE06-D3(BJ), rev-vdW-DF2, RPBE and ωB97M-V are such single points on r²SCAN+rVV10's structures, and not those methods' own minima or saddles. RPBE has no dispersion term, so can put a state that dispersion binds, as it does a large adsorbed molecule, far too high.", "search": "Each changed surface was searched with the potential PET-MAD-S 1.6, learned from r²SCAN without spin, with D3(BJ) added, in 432 to 480 relaxations from random starts, short hot dynamics, ligands placed anew, hops of anions and hops of protons. Only forms in which every ligand is whole and bonded to the reacting atom, and no other metal atom has moved by over 1.6 Å, were counted. Those counts include a deeper search, from new starts and with more moves of anions, for the surface with 1 OCH₃ on its Ti atom and 1 H on its O atoms and the surface with 2 OCH₃ on its Ti atom and 2 H on its O atoms. Molecules' shapes and spins were searched with the learned potential OrbMol-v2. DFT relaxed the lowest one or few of each, and its own lowest is given. A lower form may exist."}, "known_errors": ["This sort missed our check against whether acetylacetone etches oxide powders continuously, a little or not at all, which tests only an order. Over 9 cases, the energy of an atom's whole removal from one flat face in r²SCAN+rVV10 put 7 of 20 like pairs (35%) in the measured order, where the mark was 75% and chance gives 50%. So these energies alone don't tell which oxides an acid etches. No other acid was tested. Split afterwards, 4 of 6 pairs of one valence were right, but only 3 of the other 14. The likely reason is that these energies lack the entropy of the gas that is used up, and so favour a metal that takes more ligands.", "A search with twice the effort and another seed led DFT to a form of one of the changed surfaces over 0.1 eV lower in 11 of 46 repeated cases (by up to 1.33 eV). Those repeats were made without any deeper search. On halides, slabs with 1.5 to 2.1 times the atoms changed 12 cases' energies by 0.076 eV on average (2.1% of their mean size), and by at most 0.22. VASP, on the same structures and where it found the same total moments, changed 26 cases' energies by 0.035 eV on average (1.3% of their mean size), and by at most 0.18. A finer k-mesh changed 24 cases' energies by 0.007 eV on average (0.2% of their mean size), and by at most 0.08.", "With two or more ligands on the atom, one search alone can miss a far lower form. ", "Molecules and crystals passed our check of the changes between like cases, against measured or tabulated enthalpies, which include the vibrations that these energies lack. r²SCAN+rVV10's mean errors, with their shares of the enthalpies' mean size, were 0.17 eV (5%) for 19 sublimations of halides, 0.10 eV (9%) for 13 gaseous dimers and adducts, 0.31 eV (33%) for 9 gas reactions that each exchange two to four F for Cl (half of it from InF₃ alone) and 0.33 eV (35%) for 4 reactions that form gaseous acetylacetonates. In the first two groups its values mostly lie above the enthalpies. On r²SCAN+rVV10's structures the four shares were 4, 8, 50 and 52% in HSE06-D3(BJ); 11, 10, 39 and 46% in rev-vdW-DF2; 43, 42, 41 and 53% in RPBE; 4, 5, 35 and 24% in ωB97M-V.", "Energies are electronic ones, extrapolated to no smearing, with no zero-point, thermal or entropy terms and no spin–orbit coupling. They hold for this slab and coverage, and the slab's size wasn't varied for this case.", "These are differences between minima. No barrier was calculated, nor any decomposition of the ligands, and each gas is the one written molecule, though some would condense or form larger ones."], "values": [{"quantity": "energy to take up the last ligand from its acid", "definition": "[the surface with 1 OCH₃ on its Ti atom and 1 H on its O atoms] + CH₃OH → [the surface with 2 OCH₃ on its Ti atom and 2 H on its O atoms]", "eV": {"r²SCAN+rVV10": -1.32, "HSE06-D3(BJ)": -1.21, "rev-vdW-DF2": -1.17, "RPBE": -0.43, "ωB97M-V": -1.27}, "agreement": "The 4 methods with dispersion agree on the sign, and span 0.15 eV, or 11% of r²SCAN+rVV10's value. RPBE, without dispersion, has the same sign as r²SCAN+rVV10."}], "notes": ["With 2 OCH₃, 1 of the surface's own O has changed site. That state's energy includes this, on which the methods can differ much."], "states": {"about": "All of these are r²SCAN+rVV10's, unless a key names another method. An atom's number is its place in the cell, and a bonded neighbour is any atom within about 1.3 times the sum of the covalent radii. A slab's gap and edges are those of the whole thin slab at its k-points, surface states and underside included, so they aren't the material's own. The dipole is the whole cell's, and is positive where its positive end is on top. Numbers differ from state to state. Positions are those of the reacting atom, its ligands and their bonded neighbours, or of the atoms around a vacancy, with the vacuum along +z.", "each": [{"state": "the starting surface", "formula": "Ti₆₄O₁₂₈", "bonded_neighbours_Å": {"Ti181": "O149 1.77, O189 1.82, O173 1.97, O175 1.97, O164 2.03"}, "bonds_that_tie_it_to_the_surface_Å": {"Ti181": [1.77, 1.82, 1.97, 1.97, 2.03]}, "bader_charges_e": {"Ti181": 2.29}, "gap_eV": {"r²SCAN+rVV10": 2.84, "HSE06-D3(BJ)": 3.98}, "band_edges_from_the_vacuum_eV": {"r²SCAN+rVV10": {"highest_filled": -7.83, "lowest_empty": -4.99}, "HSE06-D3(BJ)": {"highest_filled": -8.55, "lowest_empty": -4.58}}, "dipole_e_Å": 0.01, "positions_Å": "O149 4.03 8.75 16.42; O164 6.37 7.03 17.39; O173 4.08 6.37 18.14; O175 6.32 9.41 18.14; Ti181 4.79 8.19 17.92; O189 3.51 9.14 18.80"}, {"state": "the surface with 1 OCH₃ on its Ti atom and 1 H on its O atoms", "formula": "Ti₆₄CH₄O₁₂₉", "other_starts_relaxed_by_dft_lie_higher_by_eV": [0.13, 0.18], "bonded_neighbours_Å": {"Ti181": "O193 1.76, O164 1.97, O189 1.98, O175 1.98, O173 1.98, O149 2.16", "H198": "O189 0.96"}, "bonds_that_tie_it_to_the_surface_Å": {"Ti181": [1.97, 1.98, 1.98, 1.98, 2.16]}, "ligands'_bonds_to_metal_atoms_Å": ["OCH₃: O193–Ti181 1.76"], "rise_from_its_starting_place_Å": 0.42, "bader_charges_e": {"Ti181": 2.36, "O193": -1.1, "sum over the ligands": -0.44}, "gap_eV": {"r²SCAN+rVV10": 2.8, "HSE06-D3(BJ)": 3.93}, "dipole_e_Å": 0.49}, {"state": "the surface with 2 OCH₃ on its Ti atom and 2 H on its O atoms", "formula": "Ti₆₄C₂H₈O₁₃₀", "other_starts_relaxed_by_dft_lie_higher_by_eV": [0.13, 0.37], "bonded_neighbours_Å": {"Ti181": "O193 1.79, O173 1.95, O164 1.98, O175 1.98, O199 1.99, O149 2.10", "H198": "O189 0.97", "H204": "O189 0.97"}, "bonds_that_tie_it_to_the_surface_Å": {"Ti181": [1.95, 1.98, 1.98, 2.1]}, "ligands'_bonds_to_metal_atoms_Å": ["OCH₃: O193–Ti181 1.79", "OCH₃: O199–Ti157 2.00, O199–Ti181 1.99"], "rise_from_its_starting_place_Å": 0.38, "bader_charges_e": {"Ti181": 2.35, "O193": -1.11, "O199": -1.19, "sum over the ligands": -1.05}, "gap_eV": {"r²SCAN+rVV10": 2.76, "HSE06-D3(BJ)": 3.88}, "band_edges_from_the_vacuum_eV": {"r²SCAN+rVV10": {"highest_filled": -7.11, "lowest_empty": -4.35}, "HSE06-D3(BJ)": {"highest_filled": -7.85, "lowest_empty": -3.97}}, "dipole_e_Å": 0.54, "positions_Å": "O149 3.94 8.83 16.57; Ti157 2.51 9.89 17.27; O164 6.31 7.08 17.34; O173 4.02 6.38 18.06; O175 6.32 9.48 18.12; Ti181 4.90 8.10 18.30; O189 3.52 4.46 19.98; O193 5.42 7.77 19.98; C194 6.34 8.10 20.98; H195 7.06 7.29 21.09; H196 6.88 9.01 20.70; H197 5.82 8.26 21.93; H198 4.41 4.86 20.02; O199 3.43 9.29 18.94; C200 3.30 9.87 20.23; H201 3.55 9.13 20.98; H202 3.99 10.72 20.31; H203 2.28 10.22 20.37; H204 3.70 3.50 19.91"}, {"state": "CH₃OH", "formula": "CH₄O", "bonded_neighbours_Å": {"H1": "O2 0.96"}, "bader_charges_e": {"H1": 0.56, "O2": -1.11}}]}, "run_times": ["r²SCAN+rVV10 relaxation in our DFT code, with the learned potential PET-MAD choosing the steps, 7 runs (192 to 204 atoms): 110 to 274 s each on 16 vCPUs (AMD EPYC, Intel Xeon).", "r²SCAN+rVV10 single point in our DFT code, with a search for lower electronic states, 7 runs (192 to 204 atoms): 188 to 608 s each on 16 vCPUs (AMD EPYC, AMD EPYC 9755, Intel Xeon).", "search for low forms with the learned potential PET-MAD and D3(BJ), 6 runs (195 to 204 atoms): 2,550 to 7,698 s each on 16 vCPUs (AMD EPYC).", "search for low forms with the learned potential PET-MAD and D3(BJ) (192 atoms): 4,160 s on 32 vCPUs (AMD EPYC).", "rev-vdW-DF2 single point in our DFT code, with a search for lower electronic states, 3 runs (192 to 204 atoms): 108 to 201 s each on 16 vCPUs (AMD EPYC).", "RPBE single point in our DFT code, with a search for lower electronic states, 3 runs (192 to 204 atoms): 92 to 111 s each on 16 vCPUs (AMD EPYC, Intel Xeon).", "HSE06-D3(BJ) single point in our DFT code, with a search for lower electronic states (192 atoms): 30 s on one H200.", "ωB97M-V single point in our DFT code, with a search for lower electronic states (192 atoms): 55 s on one H200.", "HSE06-D3(BJ) single point in our DFT code, with a search for lower electronic states, 2 runs (198 to 204 atoms): 2,192 to 2,482 s each on 16 vCPUs (AMD EPYC, Intel Xeon).", "a run of our DFT code that needed more memory, 2 runs (198 to 204 atoms): 1,185 to 1,612 s each on 16 vCPUs (AMD EPYC, Intel Xeon).", "ωB97M-V single point in our DFT code, with a search for lower electronic states, 2 runs (198 to 204 atoms): 2,419 to 3,708 s each on 32 vCPUs (AMD EPYC 9755, Intel Xeon).", "search for a molecule's low forms with the learned potential OrbMol-v2 (6 atoms): 9 s on 8 vCPUs (Intel Xeon).", "r²SCAN+rVV10 relaxation of a molecule in our DFT code, with the learned potential OrbMol-v2 choosing the steps (6 atoms): 14 s on 16 vCPUs (AMD EPYC).", "r²SCAN+rVV10 single point of a molecule in our DFT code, with a search for lower electronic states (6 atoms): 38 s on 8 vCPUs (AMD EPYC).", "rev-vdW-DF2 single point of a molecule in our DFT code, with a search for lower electronic states (6 atoms): 20 s on 8 vCPUs (AMD EPYC).", "RPBE single point of a molecule in our DFT code, with a search for lower electronic states (6 atoms): 15 s on 8 vCPUs (AMD EPYC).", "HSE06-D3(BJ) single point of a molecule in our DFT code, with a search for lower electronic states (6 atoms): 24 s on 8 vCPUs (AMD EPYC).", "ωB97M-V single point of a molecule in our DFT code, with a search for lower electronic states (6 atoms): 80 s on 8 vCPUs (AMD EPYC)."]}